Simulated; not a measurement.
{"formula": "PrMgRh", "space_group": "Pnma", "property": "plasma frequency and Fermi velocity", "method": {"name": "r²SCAN", "program": "Our DFT code and BoltzTraP2 26.3.1", "known_error": "In our tests on 28 metals, its plasma frequencies missed the measured ones by 13% in the median and were mostly too high, most of all in the magnets Fe and FeSn, at 1.7 and 2.6 times the measured."}, "notes": ["BoltzTraP2 interpolated the bands from 924 irreducible k-points. The sums over the Fermi surface are at 300 K, without spin–orbit coupling. The plasma frequency is Drude's, unscreened. All electrons are taken to have one mean free path λ, which isn't calculated. Correlations that make electrons heavier are left out.", "The remaining notes are on the crystal's structure and ground state.", "Pr is calculated as trivalent, with its 4f electrons held in the core, so their moment and levels are left out. Its PAW file is pslibrary's, regenerated with an added f projector that was set by agreement with VASP."], "caution": "The crystal's structure or ground state is in some doubt; see the notes after the results.", "structure": {"cell": {"a": 7.263, "b": 4.197, "c": 8.719}, "sites": [["Pr", "4c", 0.0376, 0.25, 0.1795], ["Mg", "4c", 0.1326, 0.25, 0.5566], ["Rh", "4c", 0.2544, 0.25, 0.8749]], "relaxed_in": "r²SCAN", "starting_structure": "a measured one from the Crystallography Open Database"}, "values": {"plasma_frequency_eV": 3.47, "rms_fermi_velocity_1e5_m_per_s": 4.57, "resistivity_times_mean_free_path_1e-16_ohm_m2": 20.4, "lowest_plasma_frequency_eV": 2.9, "highest_plasma_frequency_eV": 3.88, "resistivity_times_mean_free_path_along_best_axis_1e-16_ohm_m2": 15.6, "resistivity_times_mean_free_path_along_worst_axis_1e-16_ohm_m2": 30.2}, "ground_state": {"method": "r²SCAN", "program": "our DFT code", "energy_above_hull_meV_per_atom": 0, "magnetic_order_without_4f_moments": "none"}, "notes_on_the_results": {"notes": ["The plasma frequency is 3.88 eV along b, 3.56 along a and 2.90 along c, with a root mean square of 3.47. On their own k-mesh, these sums have 0.49 states per eV and atom at the Fermi level.", "The resistivity times λ is 15.6 × 10⁻¹⁶ Ω m² along b, 19.9 along a and 30.2 along c, with a harmonic mean of 20.4.", "The remaining notes are on the crystal's structure and ground state.", "Only estimates put some other structures of this formula higher, so one may still be lower. They rest partly on a stored DFT result in our DFT code's r²SCAN+rVV10, shifted by a fit to the scale of our DFT code's r²SCAN, and partly on a structure that a learned potential relaxed, and DFT didn't."]}, "run_times": {"this_property": ["Our DFT code, r²SCAN single point with band energies, 7 runs (12 atoms, 168 k-points): from 11 s (bands at 60 k-points) to 38 s (bands at 924 k-points) on 16 vCPUs (AMD EPYC), summing to 2.5 min.", "BoltzTraP2, band interpolation and Boltzmann transport, 4 runs (12 atoms): from 4 s (6 bands, 60 irreducible k-points) to 5 s (7 bands, 924 irreducible k-points) on 4 vCPUs (AMD EPYC), summing to 18 s.", "Together these used 41 vCPU-minutes."]}}